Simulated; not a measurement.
{"formula": "Ca2PtSnO6", "space_group": "P2_1/c", "property": "point defect", "of": {"defect": "Pt on Ca's site"}, "method": {"name": "r²SCAN supercell at one k-point, searched from several starting structures in PBEsol, relaxed in VASP, given its energies by single points in our DFT code, corrected for its size, and set against HSE06's band edges", "program": "VASP 6.6.1 for the supercells' structures, with our DFT code for their energies, our DFT code for the band edges and the permittivity, and pydefect 0.10.1 for the correction", "known_error": "This sort of defect wasn't checked systematically, but donors' levels deeper than 0.1 eV were 0.4 eV from measured ones on average, and anion vacancies' 0.6 eV; formation energies were 0.5 eV off for Schottky and Frenkel pairs, nearly all in halides, and a like calculation of neutral oxygen vacancies was 0.8 eV off. All those tests but the oxygen vacancies' had VASP's energies for the supercells, and not our DFT code's. The cells weren't relaxed again in our DFT code, which would usually change the energies only slightly. A capture's relaxation and emission peak are more sensitive to that."}, "notes": ["Charges from +4 to 0 were calculated, in a supercell of 80 atoms whose images lie 10.9 Å apart. There, at one mean-value k-point, away from Γ, VASP relaxed 19 defect structures with PBEsol, and then, with r²SCAN, the best at each charge that the defect held. A relaxation stops, often at its first step in the second functional, once it is predicted to gain under 4 meV more in the first or 8 meV in the second, and that gain is counted. One that runs out of steps may have up to 50 meV left. The size correction (after Kumagai and Oba) uses a static permittivity of 12.8 to 15.7 by axis.", "O₂ is taken as no richer than at 1000 K and 1 bar, and all else is at 0 K.", "Each charge's spin was chosen at a k-point that splits degenerate levels, and in PBEsol unless another came close there, so a higher one may be the true one. Only the nearest neighbours are listed, so longer bonds may be left out. In such a compound of Pt, HSE06's gap may be too wide as well as too narrow, and the levels' depths err with it. The edges' error also passes into the formation energies of charged states, and of those with a shallow or localised carrier.", "The remaining notes are on the crystal's structure and ground state.", "In our tests on compounds of Rh, Ir, Pd, Pt or Au with oxygen or a halogen, the gap in r²SCAN was typically 30 to 50% narrower than HSE06's, which may itself be too wide."], "caution": "Some of these results are doubtful; see the notes after them.", "values": {"host_band_gap_eV": 2.76, "stable_charges": [2, 1, 0], "further_charges_may_be_stable": true, "transition_levels": [{"charges": "+2/+1", "above_valence_band_eV": 1.1, "below_conduction_band_eV": 1.65}, {"charges": "+1/0", "above_valence_band_eV": 1.48, "below_conduction_band_eV": 1.28}], "formation_energy_with_fermi_level_at_valence_band_top_eV": {"+2": 0.1, "+1": 1.2, "0": 2.68}, "formation_energy_with_fermi_level_in_mid_gap_eV": 2.58, "growth_for_these_energies": {"favours_the_defect": "most", "chemical_potentials_from_elements_at_0_K_eV": {"Pt": -0.07, "Ca": -5.59}, "in_equilibrium_with": ["the phases into which the crystal would decompose, in its place", "solid CaPtO₃ from the Materials Project", "solid CaPt₃O₆ (structure by analogy)"]}, "opposite_growth": {"chemical_potentials_from_elements_at_0_K_eV": {"Pt": -0.14, "Ca": -5.52}, "in_equilibrium_with": ["the phases into which the crystal would decompose, in its place", "O₂ gas at 1000 K and 1 bar", "solid CaPtO₃ from the Materials Project", "solid CaSnO₃ from the Materials Project", "solid Ca₂SnO₄ from the Materials Project"], "adds_to_formation_energy_eV": 0.14}, "unpaired_electrons": {"+2": 0, "+1": 1, "0": 0}, "capture_of_a_carrier": {"charge_before": 0, "captures": "hole", "zero_phonon_line_eV": 1.48, "relaxation_energy_eV": null, "mean_phonon_energy_meV": null, "huang_rhys_factor": null, "classical_barrier_to_nonradiative_capture_eV": null, "emission_peak_if_radiative_eV": null, "emission_width_at_300_K_eV": null}}, "structure": {"cell": {"a": 5.456, "b": 5.64, "c": 9.451, "beta": 124.56}, "sites": [["Ca", "4e", 0.2319, 0.0589, 0.7487], ["Pt", "2a", 0, 0, 0], ["Sn", "2d", 0.5, 0, 0.5], ["O", "4e", 0.1398, 0.2014, 0.4462], ["O", "4e", 0.245, 0.6999, 0.4441], ["O", "4e", 0.3537, 0.0382, 0.2471]], "relaxed_in": "r²SCAN", "starting_structure": "a calculated one from the Alexandria database"}, "ground_state": {"method": "r²SCAN", "program": "our DFT code", "energy_above_hull_meV_per_atom": 37, "magnetic_order": "none"}, "notes_on_the_results": {"notes": ["Aligned by the mean electrostatic potential, HSE06's valence-band top lies 0.91 eV below r²SCAN's, and its conduction-band bottom 0.26 eV above r²SCAN's, whose gap is 1.59 eV with the supercell's settings. These values leave out spin–orbit coupling, which narrows the ground state's gap by 0.09 eV. Unless it is said below, a deep level stays put while those edges move, so its depth changes by that edge's shift.", "The formation energies and levels are from single points in our DFT code with r²SCAN, at the same k-point, on the structures that VASP relaxed: the perfect cell's and the defect's at charges of +2, +1 and 0. The elements' energies are our DFT code's too, as the chemical potentials are. The structures, the spins, the orbitals that decide which states count and the relaxation that follows a capture are VASP's. So are r²SCAN's own gap and band edges above.", "At a charge of +2, it has 6 O at 2.04 to 2.22 Å, where Ca had 8 O at 2.30 to 2.79 Å (of which 2 O are now 3.15 to 3.30 Å away), and lies 0.4 Å off the site. At a charge of +1, with one unpaired electron and 62% of the atoms' spin on one Pt, it has 5 O at 2.06 to 2.38 Å, where Ca had 8 O at 2.30 to 2.79 Å (of which 3 O are now 2.59 to 3.30 Å away), and lies 0.5 Å off the site. At a charge of 0, it has 5 O at 2.04 to 2.77 Å, where Ca had 8 O at 2.30 to 2.79 Å (of which 3 O are now 2.82 to 3.29 Å away), and lies 0.5 Å off the site.", "These energies put the crystal 37 meV per atom above its competing phases of other formulas, so it is taken as level with them, which narrows the chemical potentials' range or fixes them.", "At a charge of 0 the defect can capture a hole from the valence-band top, which frees 1.48 eV. The energy that the atoms then give to phonons is uncertain, since before they move the captured carrier may lie partly in a band, so it isn't given, and nor is what follows from it. Any error in HSE06's gap passes into these energies. Transitions within Pt's own d or f shells weren't calculated.", "Where Pt has a partly filled d or f shell, its levels are less sure, since r²SCAN misplaces such a shell. No run was made at a negative charge, since the search stops where PBEsol shows no level of the defect's own for more electrons, so such a state isn't ruled out."]}, "run_times": {"this_property": ["Our DFT code, r²SCAN single point (20 atoms, 36 k-points): 11 s on 4 vCPUs (AMD EPYC).", "Our DFT code, HSE06 single point with band energies (20 atoms, 40 k-points, bands at 2 k-points): 87 s on 16 vCPUs (AMD EPYC).", "Our DFT code, r²SCAN single point with band energies (20 atoms, 72 k-points, bands at 4 k-points): 14 s on 4 vCPUs (AMD EPYC).", "Our DFT code, r²SCAN DFPT Γ-point phonons, permittivity and Born charges with their ground state (20 atoms, 72 k-points, further k-points of its own for the field's response): 91 s on 16 vCPUs (AMD EPYC).", "pydefect, finite-size charge corrections, 17 runs: 2 to 3 s each on 4 vCPUs (AMD EPYC), summing to 39 s.", "Our DFT code, r²SCAN single point, 4 runs (80 atoms, 1 k-point): from 26 s to 69 s (spin-polarised, charged cell) on 4 vCPUs (Intel Xeon), summing to 2.8 min.", "Its runs, timed or not, include those on the perfect crystal, and any on an element, but not those behind its hull of competing phases."]}}